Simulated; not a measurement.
{"formula": "C11H14OS", "space_group": "P-1", "property": "relaxed structure and formation energy", "method": {"name": "r²SCAN+rVV10", "program": "dft", "known_error": "On molecular and organic crystals with hydrogen in our tests, none with a Hubbard U, it put 14 formation energies 0.1 eV per atom below their measured enthalpies, and made volumes 5% too small, on average. Its competing phases and elements may have used any of our builds. Put on one zero, their energies agreed within 0.13 meV per atom in nine of ten, but about one magnetic run in fifty ended in another state."}, "notes": ["The hull is built from a list of measured and predicted phases of these elements, in the same method. Most of those were relaxed by a learned potential and then loosely by DFT, which in a few left the potential's cell as it was.", "The formation energy leaves out zero-point energy, which matters with so much hydrogen.", "The cohesive energy is relative to free atoms, and not to free molecules.", "An organic compound can lie far above the hull and still keep, since its bonds change only over high barriers.", "The groups are judged by their atoms' distances, and leave out bonds to metals.", "A label such as C1 counts that element's sites, in the structure's order.", "The formation energy is relative to graphite, H₂ molecules, O₂ molecules and orthorhombic S₈.", "Our list of phases has no other structure of this formula, so none was compared.", "In a crystal of molecules, the gap in r²SCAN+rVV10 was typically 35 to 45% narrower than by G₀W₀ in our tests."], "structure": {"cell": {"a": 6.934, "b": 7.101, "c": 11.488, "alpha": 87.89, "beta": 80.37, "gamma": 61.31}, "sites": [["C", "2i", -0.0033, 0.271, 0.4235], ["C", "2i", 0.0932, 0.2055, 0.1997], ["C", "2i", 0.1087, 0.1116, 0.3198], ["C", "2i", 0.2079, 0.0331, 0.1006], ["C", "2i", 0.2254, 0.2147, 0.701], ["C", "2i", 0.3177, 0.9394, 0.8572], ["C", "2i", 0.3245, 0.987, 0.7367], ["C", "2i", 0.4155, 0.7253, 0.8887], ["C", "2i", 0.4255, 0.8174, 0.6517], ["C", "2i", 0.4777, 0.3958, 0.317], ["C", "2i", 0.4822, 0.4408, 0.1981], ["H", "2i", 0.0183, 0.8078, 0.495], ["H", "2i", 0.0838, 0.6919, 0.8053], ["H", "2i", 0.044, 0.3007, 0.7299], ["H", "2i", 0.0971, 0.35, 0.4295], ["H", "2i", 0.1674, 0.6039, 0.5906], ["H", "2i", 0.1299, 0.9305, 0.1059], ["H", "2i", 0.1659, 0.3136, 0.1948], ["H", "2i", 0.2594, 0.2207, 0.6053], ["H", "2i", 0.2948, 0.3017, 0.7405], ["H", "2i", 0.3845, 0.9346, 0.1056], ["H", "2i", 0.4125, 0.6869, 0.9807], ["H", "2i", 0.3995, 0.527, 0.3836], ["H", "2i", 0.4061, 0.6069, 0.174], ["H", "2i", 0.4257, 0.8551, 0.5591], ["O", "2i", 0.2094, 0.9186, 0.3315], ["S", "2i", 0.1815, 0.1606, 0.9606]], "relaxed_in": "r²SCAN+rVV10", "before_relaxation": {"source": "a measured one from the Crystallography Open Database", "space_group": "P-1", "cell": {"a": 7.27, "b": 7.323, "c": 11.761, "alpha": 88.23, "beta": 79.34, "gamma": 61.35}, "sites": [["C", "2i", 0.0003, 0.2615, 0.4198], ["C", "2i", 0.0993, 0.1919, 0.2004], ["C", "2i", 0.1118, 0.1053, 0.3166], ["C", "2i", 0.2108, 0.0231, 0.1015], ["C", "2i", 0.2322, 0.2074, 0.7122], ["C", "2i", 0.3204, 0.9363, 0.8599], ["C", "2i", 0.3291, 0.9842, 0.7444], ["C", "2i", 0.4126, 0.7277, 0.8875], ["C", "2i", 0.4287, 0.8218, 0.6592], ["C", "2i", 0.4798, 0.3834, 0.314], ["C", "2i", 0.4868, 0.4303, 0.2004], ["H", "2i", 0.0132, 0.8089, 0.5116], ["H", "2i", 0.0496, 0.7235, 0.8051], ["H", "2i", 0.0802, 0.2749, 0.7386], ["H", "2i", 0.0821, 0.3296, 0.4283], ["H", "2i", 0.1391, 0.6365, 0.5917], ["H", "2i", 0.1448, 0.9344, 0.107], ["H", "2i", 0.1641, 0.2818, 0.1924], ["H", "2i", 0.2643, 0.2111, 0.6295], ["H", "2i", 0.2905, 0.2787, 0.7481], ["H", "2i", 0.3602, 0.9373, 0.1058], ["H", "2i", 0.4065, 0.695, 0.9647], ["H", "2i", 0.4136, 0.4896, 0.3728], ["H", "2i", 0.4238, 0.569, 0.1819], ["H", "2i", 0.4338, 0.8526, 0.5818], ["O", "2i", 0.2052, 0.9209, 0.3286], ["S", "2i", 0.1876, 0.1478, 0.9663]]}}, "values": {"formation_energy_eV_per_atom": -0.142, "energy_above_hull_meV_per_atom": 120, "cohesive_energy_eV_per_atom": 4.71, "band_gap_eV": 3.32, "gap_is_direct": false, "least_direct_gap_eV": 3.45, "density_g_per_cm3": 1.32, "volume_Å3_per_atom": 9.05, "magnetic_order": "none", "covalent_groups_of_non_metals_per_formula_unit": {"C11H14OS": 1}, "dimensions_of_bonding": 0, "is_polar": false, "nearest_neighbours_Å": {"C–H": 1.08, "C–O": 1.22, "C–C": 1.39, "C–S": 1.76}, "neighbours": {"C1 and C5": "3 H at 1.09 to 1.10 Å and 1 C at 1.49 to 1.50 Å", "C2": "2 H at 1.10 Å (106° apart) and 2 C at 1.51 Å (C–C–C 112°)", "C3": "1 O at 1.22 Å and 2 C at 1.50 and 1.51 Å", "C4": "2 H at 1.09 Å (109° apart), 1 C at 1.51 Å and 1 S at 1.81 Å (C–C–S 109°)", "C6": "2 C at 1.40 and 1.41 Å (120° apart) and 1 S at 1.76 Å", "C7": "3 C (1 at 1.39, 1 at 1.41 and 1 at 1.49 Å)", "C8, C9, C10 and C11": "1 H at 1.08 to 1.09 Å and 2 C at 1.39 to 1.40 Å (C–C–C 119 to 122°)", "H1, H2, H3, H4, H5, H6, H7, H8, H9, H10, H11, H12, H13 and H14": "1 C at 1.08 to 1.10 Å", "O": "1 C at 1.22 Å", "S": "2 C at 1.76 and 1.81 Å (103° apart)"}, "lowest_mixture_of_other_formulas": [{"formula": "CH4", "space_group": "I-43m", "share_of_atoms": 0.556, "formation_energy_eV_per_atom": -0.258, "structure_is_from": "the Materials Project"}, {"formula": "C", "share_of_atoms": 0.296}, {"formula": "H2O", "space_group": "R-3", "share_of_atoms": 0.111, "formation_energy_eV_per_atom": -1.067, "structure_is_from": "the Materials Project"}, {"formula": "S", "share_of_atoms": 0.037}], "energy_above_that_mixture_meV_per_atom": 120}, "measured": ["Measured at an unlisted temperature: a = 7.270 Å, b = 7.323 Å, c = 11.761 Å, α = 88.23°, β = 79.34° and γ = 61.35° (Acta Crystallographica E, 2013; COD 2238780). The relaxed volume is 9.3% smaller. In the measured cell, the relaxed fractional coordinates put every atom but H within 0.15 Å of its measured place, and every H within 0.30 Å. A measured place of H is often rough, above all where it was found with X-rays, which hardly see H and put it too near the atom that it is bonded to."], "notes_on_the_results": {"notes": ["DFT reaches this structure both by itself and after a learned potential has taken the relaxation's first steps. No distortion of lower symmetry was looked for, except any that an order of spins or orbitals brings, so the crystal may be unstable against one.", "Its volume ends 9% smaller than in the measured structure from which it began. The calculation leaves out thermal and zero-point expansion.", "The strongest bonds, judged by their lengths, form separate C₁₁H₁₄OS groups, and the shortest contact between those is H–H at 2.27 Å. Between atoms other than H it is C–O at 3.25 Å.", "No moments survive from a start with parallel spins.", "The band gap is indirect, from the zone-boundary point k = (0, 0, 0.5) to the zone-boundary point k = (0.5, 0, 0.5). The least direct gap lies at the zone-boundary point k = (0, 0.5, 0). Here k is in the reciprocal axes of the conventional cell."]}, "run_times": {"relaxation_and_ground_state": ["The learned potential PET-MAD, first guess at the structure, which DFT may not use (54 atoms): 33 s on 4 vCPUs (AMD EPYC).", "r²SCAN+rVV10 single point, 2 runs (54 atoms, 18 k-points, spin-polarised): 9 to 19 s each on 16 vCPUs.", "r²SCAN+rVV10 relaxation, 4 runs (54 atoms): from 9 s (24 k-points, 2 steps) to 36 s (18 k-points, 15 steps) on 16 vCPUs (AMD EPYC), summing to 89 s.", "r²SCAN+rVV10 single point with band energies, 2 runs (54 atoms, 24 k-points): 11 s (bands at 46 k-points) and 25 s (bands at 88 k-points) on 16 vCPUs (AMD EPYC).", "Together these used 43 vCPU-minutes."]}}